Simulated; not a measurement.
{"formula": "CuCr2S4", "space_group": "Pnma", "property": "orbital make-up of the electronic states", "method": {"name": "r²SCAN, with Löwdin's projections of the states", "program": "our DFT code", "known_error": "In our tests on 61 crystals, our DFT code and VASP agreed within 0.05 eV on a centre and 1 point on a share nine times in ten, but another choice of orbitals often changes a share by 10 to 60% of itself, and typically moves a centre by 0.1 eV, or by 0.3 for an early metal's d and 0.7 for a metal's p."}, "notes": ["Our DFT code projects the states on free atoms' orbitals, made orthogonal by Löwdin's method, and our own script averages over energy, so counts and shares are approximate.", "A shell's centre is the mean energy of the middle 80% of its filled states, over all its element's atoms, and its marks are the means around their 10% and 90% points. Its count includes its share of the bonds, so a formally empty shell has one too.", "Energies are from the Fermi level, and states are counted down to −12 eV, or −17 for Cr 3d and S 3p. A shell may have gaps between its marks, so its centre is a mean and needn't be a level. Weight in a distant band can pull a mark far out, and the centre too.", "Densities of states are of both spins, and are converged to about 5%, except beside narrow peaks and in dips. Those at the Fermi level are averaged over about 0.1 eV, so beside a steep edge they take in its tail.", "The rest of the states lies in shells that aren't named, such as most elements' outer s, or in no orbital, as between the atoms. Most metals' empty p shells aren't projected on, so their neighbours' counts and shares take in part of that weight.", "The remaining notes are on the crystal's structure and ground state.", "Without a U, r²SCAN can turn an insulating sulfide or selenide with moments into a metal, as r²SCAN did GaV₄S₈ in our tests, though most such metals had no gap in HSE06 either.", "r²SCAN can give a metal moments that are too large, or that the real one lacks, and can choose the wrong order."], "values": {"filled_shells": {"Cu 3d": {"electrons_per_atom": 9.5, "centre_eV": -2.63, "lower_mark_eV": -4.3, "upper_mark_eV": -0.9}, "Cr 3d": {"electrons_per_atom": 4.7, "centre_eV": -2.52, "lower_mark_eV": -5.7, "upper_mark_eV": -1.0}, "S 3p": {"electrons_per_atom": 4.7, "centre_eV": -3.46, "lower_mark_eV": -5.6, "upper_mark_eV": -0.9}}, "states_at_the_fermi_level_per_eV_per_atom": 0.52, "mean_states_per_eV_per_atom_in_ranges_from_the_fermi_level": {"−1.5 to 0 eV": 0.68, "−0.3 to 0 eV": 0.59, "0 to 0.3 eV": 0.42, "0 to 1.5 eV": 0.19}, "shares_at_the_fermi_level_percent": {"S 3p": 55, "Cu 3d": 21, "Cr 3d": 19, "the rest": 5}, "states_at_the_fermi_level_per_eV_per_atom_of_its_element": {"Cu 3d": 0.77, "Cr 3d": 0.35, "S 3p": 0.51}}, "structure": {"cell": {"a": 12.001, "b": 6.916, "c": 5.718}, "sites": [["Cu", "4c", 0.0909, 0.25, 0.4144], ["Cr", "4a", 0, 0, 0], ["Cr", "4c", 0.2617, 0.25, 0.0028], ["S", "4c", 0.0888, 0.25, 0.7957], ["S", "4c", 0.421, 0.25, 0.2538], ["S", "8d", 0.1697, 0.5027, 0.231]], "relaxed_in": "r²SCAN", "starting_structure": "a calculated one from the Alexandria database"}, "ground_state": {"method": "r²SCAN", "program": "our DFT code", "energy_above_hull_meV_per_atom": 103, "magnetic_order": "ferromagnetic"}, "notes_on_the_results": {"notes": ["Within 1.5 eV of the Fermi level the density of states, per eV and atom and averaged over about 0.1 eV, is highest (1.08) at −1.30 eV. Within 1.5 eV of the Fermi level it is lowest (0.010) at +0.55 eV.", "The remaining notes are on the crystal's structure and ground state.", "The crystal lies 103 meV per atom above another structure of this formula, a measured one (COD 9012141) in space group Fd-3m."]}, "run_times": {"this_property": ["Our DFT code, r²SCAN single point with density of states (28 atoms, 90 k-points, 720-point k-mesh for the density of states, spin-polarised): 6.8 min on 16 vCPUs (Intel Xeon)."]}}